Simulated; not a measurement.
{"property": "core-level binding energies and their shifts (XPS)", "surface": "bare α-Al₂O₃(0001)", "species": "SiMe3Cl (chlorotrimethylsilane), adsorbed whole. Its Cl is bonded to 1 Al of the surface.", "structure_from": "r²SCAN+rVV10 in our DFT code relaxed it, after a search with a learned potential. It's the lowest structure found in which the adsorbate stays whole, but the search also met a lower product of a reaction. In that functional it lies at -1.13 eV from the clean slab and the free adsorbate.", "series": ["Core levels after adsorption of trimethylsilyl compounds, Me3SiX, on bare α-Al₂O₃(0001), changing the group X", "Core levels after adsorption of the methylchlorosilanes on bare α-Al₂O₃(0001), changing the number of Cl", "Core levels after adsorption of SiMe3Cl on bare oxides, changing the oxide", "Core levels after adsorption of SiMe3Cl on bare Al₂O₃, changing its form and face", "Core levels after adsorption of SiMe3Cl on α-Al₂O₃(0001), changing how the surface is ended"], "slab": "The slab was cut from the bulk crystal, with 4 Al–O₃–Al layers, of which the lowest is held. Its back is bare and relaxed. Here its cell has 56 Al, 84 O, Si, 3 C, 9 H and Cl in all, on 1.37 nm², which makes 0.73 of the added species per nm².", "definition": "A binding energy is the energy that takes one electron out of that atom's core shell, with the other electrons relaxed and the nuclei held, as in the main line of an X-ray photoelectron spectrum (XPS). It counts from the clean face's vacuum level, with the substrate's own lines held where they are on the clean face, as spectra are aligned in practice. A measured spectrum counts from the sample's Fermi level, and so lies several eV lower, so it's the distances between the lines here, the substrate's included, that compare with one. A shift is this line less the other, so that a positive one is a higher binding energy. Its initial-state part is the change in the depth of the shell's Kohn–Sham level without a hole, and its final-state part is the rest, which is negative where the hole is better screened. Satellites, multiplets and vibrations are left out.", "method": "Plane-wave PAW DFT in VASP 6.6.1, in r²SCAN, HSE06 and PBEsol, all on that one structure, with a cutoff of 450 eV, real-space projectors, Gaussian smearing of 0.05 eV, the Γ point, and the Coulomb kernel cut off across the vacuum. The PAW files are Al_GW, O, Si_GW, C, H and Cl_GW. Each energy is the difference of two self-consistent total energies, with and without the hole (ΔSCF). The hole is spherical and has no spin, and the rest of the core is frozen. The runs have no spin. The electron leaves the slab. Our own classical correction turns the thin slab, with a hole in every cell, into a thick solid with one hole. It treats the hole as a charge in a layered dielectric (after Komsa and Pasquarello, Phys. Rev. Lett. 110, 095505, 2013), whose permittivity is the slab's own answer to a field in r²SCAN. With a hole the bands' fillings are held, with few or no empty bands, so VASP's warnings of too few bands and of their order are expected. The energy is minimised until a step gains under 3 meV, or for at most 16 steps (twice, if those still gain over 30), in PBEsol from the ground state's orbitals, and then in each other functional from the last one's. That aims at the state which grows out of the ground state, though where the hole pulls an empty level down, electrons can drift into it. Charges are Bader's, from critic2, and count the hole's own. They're only a rough guide to a shift, since a hole makes its atom's basin swell, and the border between two atoms of one element moves easily. So a species' gain of Bader electrons overstates what the hole draws from the slab, most of all where its atom is bonded to the surface. A bond here is a distance within about 0.4 Å of the sum of two covalent radii.", "scale": "The calculation gives only differences, so each functional is made to match one measured line of each element, which no shift depends on: Si 2p3/2 at 107.1 eV in SiH4 gas (our estimate from the 107.3 eV that Ozaki et al., 2016 give for Si 2p, which we take for the doublet's centre); Cl 2p3/2 at 207.39 eV in HCl gas (as given by Beach, 1985); C 1s at 290.84 eV in CH4 gas (as given by Wang and Chong, 2025); Al 2p3/2 at 72.7 eV from the Fermi level in aluminium (as given by Preobrajenski et al., 2021), with HSE06 made to match r²SCAN on AlCl3 gas instead; O 1s at 539.9 eV in H2O gas (as given by Ozaki et al., 2016). ", "known_errors": "Our lab check was on OH, water and small molecules on oxides, half of them on TiO₂. r²SCAN missed 14 measured shifts between two lines of one element in one sample by 0.30 eV on average, or 11% of their mean size (HSE06 by 0.31 eV and PBEsol by 0.29 eV), and by 1.1 at most, and had the right sign in 14 of the 14 of 0.2 eV or more. It missed 4 distances between lines of unlike elements by 0.34 eV on average, or 0.16% (HSE06 by 0.26 eV and PBEsol by 0.53 eV), and by 0.5 at most. That met our own marks. It had no case like this one, with such a species on this sort of substrate, so these values' errors may be larger. The scale of Al is set in a metallic crystal, and carries over to other materials less well. On such scales r²SCAN's binding energies of gases were off from measurements by -0.1 to +0.1 eV for Sn, -1.2 to -0.3 eV for Ti, -1.1 to -0.3 eV for Cr, +0.3 to +0.4 eV for Fe and +0.2 to +0.9 eV for Co (at most 0.3%), and no other element was tested. A distance between such a line and another element's has that error too, and shifts between like compounds should be surer. On the molecules by which we chose the PAW files, r²SCAN's shifts differed on average from those of all-electron PySCF, whose whole core relaxes, by 0.18 eV for Si (7%; 6 molecules; 0.11 eV in the final-state part alone), 0.09 eV for Cl (3%; 7 molecules; 0.03 eV in the final-state part alone), 0.05 eV for C (1%; 10 molecules; 0.03 eV in the final-state part alone), 0.15 eV for Al (6%; 6 molecules; 0.09 eV in the final-state part alone) and 0.03 eV for O (2%; 8 molecules; 0.05 eV in the final-state part alone). In tests on a few insulators and semiconductors, a line moved by 0.03 eV on average and 0.16 at most with the holes twice as far apart, at the same coverage (21 holes, in PBEsol); by 0.03 eV on average and 0.10 at most with a thicker slab (9 holes, in PBEsol); by 0.01 eV on average and 0.08 at most with a finer k-mesh (15 holes, in PBEsol); by 0.03 eV on average and 0.13 at most with a cutoff of 600 eV and exact projectors (9 holes, in r²SCAN). Between our thin slabs of one compound, the distance of the substrate's own lines from each other varies by up to about 0.4 eV (0.7 in SrTiO₃). No shift of a surface species from a free molecule was checked against measurements, and such a one also has the error of the face's vacuum level. The lines are for this coverage, and include the field of the species in the other cells. In three PBEsol tests outside metals, a quarter of the coverage moved a line by 0.14 to 0.37 eV, or 14 to 27% of the species' change to the vacuum level. A line also depends on its structure: bonds 0.02 Å shorter moved one molecule's Hf 4f by 0.22 eV.", "substrate": {"about": "Its own lines are of a hole on one atom near the clean slab's middle, which is only 3 Å under its outermost atoms, moved by their initial-state shifts to the mean of that element's atoms there.", "binding_energy_eV": {"Al 2p3/2": {"r²SCAN": 78.69, "HSE06": 78.57, "PBEsol": 78.47}, "O 1s": {"r²SCAN": 535.34, "HSE06": 535.24, "PBEsol": 535.46}}, "electronic_permittivity_in_the_slab's_middle_in_r²SCAN": 3.2, "change_of_the_vacuum_level_from_the_clean_face's_in_r²SCAN_eV": -0.72}, "lines": [{"line": "Si 2p3/2", "atom": "Si1", "which_is": "Si in SiMe3Cl, bonded to 3 C and Cl", "atoms_like_it_with_itself": 1, "bond_lengths_ang": {"C": [1.84, 1.85, 1.86], "Cl": [2.17]}, "height_over_the_clean_face's_outermost_heavy_atom_ang": 3.5, "binding_energy_eV": {"r²SCAN": 107.04, "HSE06": 107.09, "PBEsol": 106.97}, "shifts": [{"from": "free SiMe3Cl's Si bonded to 3 C and Cl", "eV": {"r²SCAN": 0.12, "HSE06": 0.14, "PBEsol": 0.08}, "initial-state_part_in_r²SCAN_eV": 0.93, "final-state_part_in_r²SCAN_eV": -0.81}], "in_r²SCAN": {"bader_charge_without_and_with_the_hole_e": [2.79, 1.83], "species'_gain_of_bader_electrons_with_the_hole": 0.09, "correction_for_the_hole's_images_already_included_eV": 2.72}}, {"line": "Cl 2p3/2", "atom": "Cl2", "which_is": "Cl in SiMe3Cl, bonded to Si, and to Al of the surface", "atoms_like_it_with_itself": 1, "bond_lengths_ang": {"Si": [2.17], "surface Al": [2.36]}, "height_over_the_clean_face's_outermost_heavy_atom_ang": 2.6, "binding_energy_eV": {"r²SCAN": 205.98, "HSE06": 205.96, "PBEsol": 205.92}, "shifts": [{"from": "free SiMe3Cl's Cl bonded to Si", "eV": {"r²SCAN": 0.66, "HSE06": 0.66, "PBEsol": 0.6}, "initial-state_part_in_r²SCAN_eV": 1.7, "final-state_part_in_r²SCAN_eV": -1.04}], "in_r²SCAN": {"bader_charge_without_and_with_the_hole_e": [-0.8, -0.04], "species'_gain_of_bader_electrons_with_the_hole": 0.1, "correction_for_the_hole's_images_already_included_eV": 2.61}}, {"line": "C 1s", "atom": "C3", "which_is": "C in SiMe3Cl, bonded to 3 H and Si", "atoms_like_it_with_itself": 3, "bond_lengths_ang": {"H": [1.09, 1.09, 1.09], "Si": [1.85]}, "height_over_the_clean_face's_outermost_heavy_atom_ang": 3.0, "binding_energy_eV": {"r²SCAN": 289.76, "HSE06": 289.79, "PBEsol": 289.77}, "shifts": [{"from": "free SiMe3Cl's C bonded to 3 H and Si", "eV": {"r²SCAN": -0.39, "HSE06": -0.38, "PBEsol": -0.42}, "initial-state_part_in_r²SCAN_eV": 0.52, "final-state_part_in_r²SCAN_eV": -0.91}], "in_r²SCAN": {"bader_charge_without_and_with_the_hole_e": [-0.85, -1.46], "species'_gain_of_bader_electrons_with_the_hole": 0.06, "range_of_the_like_atoms'_initial-state_shifts_from_this_one_eV": [-0.09, 0.34], "correction_for_the_hole's_images_already_included_eV": 2.67}}, {"line": "Al 2p3/2", "atom": "Al4", "which_is": "surface Al bonded to 3 O, and to Cl of the species", "atoms_like_it_with_itself": 1, "bond_lengths_ang": {"O": [1.71, 1.71, 1.71], "species Cl": [2.36]}, "height_over_the_clean_face's_outermost_heavy_atom_ang": 0.3, "binding_energy_eV": {"r²SCAN": 78.66, "HSE06": 78.61, "PBEsol": 78.53}, "shifts": [{"from": "the substrate's own line", "eV": {"r²SCAN": -0.03, "HSE06": 0.03, "PBEsol": 0.05}, "initial-state_part_in_r²SCAN_eV": -0.31, "final-state_part_in_r²SCAN_eV": 0.28}], "in_r²SCAN": {"bader_charge_without_and_with_the_hole_e": [2.46, 2.89], "correction_for_the_hole's_images_already_included_eV": 2.33}}], "agreement_of_the_functionals": {"shifts_whose_sign_they_agree_on": 2, "shifts_whose_sign_they_disagree_on": 0, "other_shifts_within_0.1_eV_of_zero_in_one_or_more": 2, "their_mean_span": "0.06 eV, or 21% of the shifts' mean size"}, "clean_face's_top_atoms'_binding_energies_in_r²SCAN_eV": ["Al bonded to 3 O, 0.0 Å deep: 79.04", "Al bonded to 6 O, 1.0 Å deep: 78.19", "Al bonded to 6 O, 1.3 Å deep: 78.65"], "structure": {"about": "In Å, with z along the outward normal. The atoms with lines are numbered, and the rest of the species and the slab's nearest atoms follow.", "cell_ang": [[12.576, 0.0, 0.0], [-6.288, 10.891, 0.0], [0.0, 0.0, 23.0]], "atoms": ["Si1 0.00 0.00 0.00", "Cl2 -1.47 -1.31 -0.91", "C3 1.65 -0.65 -0.51", "Al4 -1.31 -1.17 -3.26", "H 2.44 -0.07 -0.03", "H 1.77 -1.70 -0.21", "H 1.79 -0.59 -1.59", "C -0.35 -0.25 1.81", "H 0.33 0.37 2.40", "H -1.37 0.04 2.06", "H -0.20 -1.29 2.10", "C -0.40 1.69 -0.60", "H -1.41 1.99 -0.29", "H 0.30 2.42 -0.18", "H -0.34 1.75 -1.69", "O 0.25 -1.74 -3.70", "O -1.56 0.46 -3.70", "O -2.58 -2.22 -3.71", "O -0.62 2.90 -3.69", "O 2.90 -1.06 -3.69", "O 1.00 0.87 -3.67", "Al 1.37 -0.65 -4.56", "Al -2.19 -3.74 -4.55", "Al -3.08 0.89 -4.55", "O -2.82 -0.53 -5.85", "O -1.08 -2.80 -5.85", "O 0.01 -0.16 -5.85", "O -4.21 -0.20 -3.68", "O -0.68 -4.17 -3.68", "Al 0.48 -3.22 -4.83", "Al -3.97 -1.68 -4.83", "Al -0.41 1.40 -4.84", "Al -2.20 3.50 -3.60", "Al 3.19 -2.72 -3.59", "Al 2.30 1.95 -3.67", "Al -1.30 -1.17 -6.70", "O 3.88 1.35 -3.68"]}, "run_times": ["the ground state of a slab in VASP, in PBEsol and then r²SCAN and then HSE06, with its answer to a field (154 atoms): 1,487 s on 16 vCPUs (Intel Xeon).", "a core hole of a slab in VASP, in PBEsol and then r²SCAN and then HSE06, 4 runs (154 atoms): 848 to 1,426 s each on 16 vCPUs (AMD EPYC)."]}